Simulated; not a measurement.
{"formula": "TaBS", "space_group": "P-3m1", "property": "band gap", "method": {"name": "HSE06, without phonons or spin–orbit coupling, but for the values that name the coupling", "program": "dft", "known_error": "In our tests HSE06 closed several narrow gaps, of up to 0.3 eV, and an optical one of 0.75 eV. A zero can also be false where the real crystal has a lower symmetry."}, "notes": ["The calculation keeps the crystal's symmetry, so it could miss a gap that needs orbitals or charges to order, or atoms to pair."], "caution": "The crystal's structure or ground state is in some doubt; see the notes after the results.", "structure": {"cell": {"a": 3.198, "c": 9.5}, "sites": [["Ta", "2c", 0, 0, 0.1651], ["B", "2d", "1/3", "2/3", 0.0012], ["S", "2d", "1/3", "2/3", 0.6639]], "relaxed_in": "r²SCAN+rVV10", "starting_structure": "a calculated one from the Alexandria database"}, "values": {"band_gap_eV": 0.0, "band_gap_with_spin_orbit_eV": 0.0}, "ground_state": {"method": "r²SCAN+rVV10", "program": "dft", "energy_above_hull_meV_per_atom": 17, "band_gap_eV": 0.0, "band_gap_with_spin_orbit_eV": 0.0, "magnetic_order": "none"}, "notes_on_the_results": {"notes": ["When HSE06 is made self-consistent with spin–orbit coupling, there is still no gap.", "The remaining notes are on the crystal's structure and ground state.", "The crystal's relaxation began in space group C2/m with 6 atoms in the primitive cell, and ended within 0.03 Å of the higher symmetry of space group P-3m1.", "The crystal lies 17 meV per atom above another structure of this formula, one from our own calculations in space group R3m."]}, "run_times": {"this_property": ["HSE06 single point with band energies (6 atoms, 200 k-points, bands at 4 k-points): 17 s on 16 vCPUs (AMD EPYC).", "HSE06 single point (6 atoms, 200 k-points): 12 s on 16 vCPUs (AMD EPYC).", "r²SCAN+SOC single point with band energies (6 atoms, 324 k-points, with a search for the band edges over many further k-points): 10 s on 16 vCPUs (AMD EPYC).", "HSE06+SOC single point with band energies (6 atoms, 200 k-points, bands at 2 k-points): 83 s on 16 vCPUs (AMD EPYC).", "r²SCAN single point, 2 runs (6 atoms): 6 s (128 k-points) and 19 s (1,152 k-points) on 4 vCPUs (AMD EPYC).", "r²SCAN single point with band energies (6 atoms, 512 k-points, bands at 689 k-points): 8 s on 16 vCPUs (AMD EPYC).", "Together these used 36 vCPU-minutes."]}}